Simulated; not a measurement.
{"formula": "La2PdPtSb2", "space_group": "P3m1", "property": "Mössbauer parameters", "of": {"nucleus": "121Sb"}, "method": {"name": "r²SCAN+rVV10", "program": "dft", "known_error": "In our tests its isomer shifts missed 16 measured ones by 0.5 mm/s on average, and its quadrupole couplings missed 83 measured ones of various elements, three of them Sb's, by 10% in the median."}, "notes": ["The parameters are for atoms at rest. Velocities are for the γ ray of 37.13 keV. The coupling is eQVzz, for the ground level's tabulated quadrupole moment Q of −543 mb (Stone, IAEA, INDC(NDS)-0833, 2021). A site's number counts its element's sites in the structure's order.", "The isomer shift is against InSb, from the density at the nucleus by a straight line that is fitted to the measured shifts of 16 sites. In our tests that line put InSb itself at +0.47 mm/s, and not at zero. How well it ranks similar crystals hasn't been tested.", "Spin–orbit coupling is left out, which can move the gradients at and beside Pt and Sb. In our tests it moved some heavy elements' by next to nothing, and Bi's in Bi₂Se₃ by over half."], "values": {"sites": {"Sb1": {"isomer_shift_mm_per_s": 1.95, "quadrupole_coupling_mm_per_s": 5.67, "Vzz_1e21_V_per_m2": -12.9, "asymmetry": 0, "Vzz_axis": "along c"}, "Sb2": {"isomer_shift_mm_per_s": 1.92, "quadrupole_coupling_mm_per_s": 2.84, "Vzz_1e21_V_per_m2": -6.49, "asymmetry": 0, "Vzz_axis": "along c"}}, "mean_isomer_shift_mm_per_s": 1.94}, "structure": {"cell": {"a": 4.59, "c": 8.252}, "sites": [["La", "1a", 0, 0, 0], ["La", "1a", 0, 0, 0.499], ["Pd", "1b", "1/3", "2/3", 0.7265], ["Pt", "1c", "2/3", "1/3", 0.2262], ["Sb", "1b", "1/3", "2/3", 0.2596], ["Sb", "1c", "2/3", "1/3", 0.7568]], "relaxed_in": "r²SCAN+rVV10", "starting_structure": "a calculated one from the Open Quantum Materials Database"}, "ground_state": {"method": "r²SCAN+rVV10", "program": "dft", "energy_above_hull_meV_per_atom": 1, "magnetic_order": "none"}, "notes_on_the_results": {"notes": ["By Löwdin's projections, Sb1's valence shell holds 1.51 s and 3.73 p electrons, of which the p orbital along the axis of Vzz holds 1.34 electrons, and the two across it 1.20 each on average; Sb2's valence shell holds 1.49 s and 3.82 p electrons, of which the p orbital along the axis of Vzz holds 1.34 electrons, and the two across it 1.24 each on average. These counts move charge from anions to cations, so they compare only between sites with like neighbours, and to about 0.03 electron. In our tests an imbalance of under 0.2 electron followed the gradient poorly. In a few test crystals an s electron was worth about −19 mm/s of shift, and a p electron +1."]}, "run_times": {"this_property": ["r²SCAN+rVV10 single point with electric field gradients, 2 runs (6 atoms): 15 s (1,536 k-points) and 29 s (3,087 k-points) on 16 vCPUs (AMD EPYC).", "r²SCAN+rVV10 single point (6 atoms, 726 k-points): 31 s on 4 vCPUs (AMD EPYC).", "Together these used 14 vCPU-minutes."]}}